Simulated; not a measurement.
{"property": "core-level binding energies and their shifts (XPS)", "surface": "bare Mo(110)", "species": "Hf(OiPr)4 (tetraisopropoxohafnium), adsorbed whole. Its Hf is bonded to 1 Mo of the surface; 3 of its O are each bonded to 1 Mo of the surface.", "structure_from": "r²SCAN+rVV10 in our DFT code relaxed it, after a search with a learned potential. It's the lowest structure found in which the adsorbate stays whole, and its reactions, which may lead lower, weren't searched for. In that functional it lies at -3.70 eV from the clean slab and the free adsorbate.", "series": ["Core levels after adsorption of compounds of Hf on bare Mo(110), changing the ligands", "Core levels after adsorption of Hf(OiPr)4 on the close-packed faces of bare metals, changing the metal", "Core levels after adsorption of Hf(OiPr)4 on the metals, nitrides and oxides that meet in selective deposition, changing the surface"], "slab": "The slab was cut from the bulk crystal, with 4 atomic layers. The lowest 2 are held at the bulk's places. Its pattern was then repeated in a wider cell. Here its cell has 88 Mo, Hf, 12 C, 4 O and 28 H in all, on 1.54 nm², which makes 0.65 of the added species per nm².", "definition": "A binding energy is the energy that takes one electron out of that atom's core shell, with the other electrons relaxed and the nuclei held, as in the main line of an X-ray photoelectron spectrum (XPS). It counts from the Fermi level. For a shift from a gas, the clean face's work function is added. A shift is this line less the other, so that a positive one is a higher binding energy. Its initial-state part is the change in the depth of the shell's Kohn–Sham level without a hole, and its final-state part is the rest, which is negative where the hole is better screened. Satellites, multiplets and vibrations are left out.", "method": "Plane-wave PAW DFT in VASP 6.6.1, in r²SCAN, RPBE and PBEsol, all on that one structure, with a cutoff of 450 eV, real-space projectors, Gaussian smearing of 0.15 eV, a shifted 3×3 mesh, and the Coulomb kernel cut off across the vacuum. The PAW files are Mo_sv, Hf_sv_GW, C, O and H. Each energy is the difference of two self-consistent total energies, with and without the hole (ΔSCF). The hole is spherical and has no spin, and the rest of the core is frozen. The runs have no spin. The electron goes to the Fermi level. Our own classical correction, for a charge and its mirror image with the calculated dipole, takes out the repulsion of the hole's periodic images. Charges are Bader's, from critic2, and count the hole's own. They're only a rough guide to a shift, since a hole makes its atom's basin swell, and the border between two atoms of one element moves easily. So a species' gain of Bader electrons overstates what the hole draws from the slab, most of all where its atom is bonded to the surface. A bond here is a distance within about 0.4 Å of the sum of two covalent radii.", "scale": "The calculation gives only differences, so each functional is made to match one measured line of each element, which no shift depends on: Hf 4f7/2 at 14.2 eV from the Fermi level in hafnium (as given by the X-Ray Data Booklet); O 1s at 539.9 eV in H2O gas (as given by Ozaki et al., 2016); C 1s at 290.84 eV in CH4 gas (as given by Wang and Chong, 2025); Mo 3d5/2 at 227.9 eV from the Fermi level in molybdenum (as given by the X-Ray Data Booklet).", "known_errors": "Our lab check was on faces of metals, clean and with atoms or small molecules. r²SCAN missed 19 measured shifts of the substrate's own top atoms by 0.07 eV on average, or 20% of their mean size (RPBE by 0.06 eV and PBEsol by 0.06 eV), and by 0.1 at most, and had the right sign in 15 of the 15 of 0.2 eV or more. It missed 34 binding energies by 0.20 eV on average, or 0.05% (RPBE by 0.26 eV and PBEsol by 0.27 eV), and by 0.7 at most. In a change of those from one species or surface to another it missed by 0.29 eV, or 23% of the changes' mean size. That met our own marks. It had no case like this one, with such a species on this sort of substrate, so these values' errors may be larger. A transition metal's own line in a compound is less sure: r²SCAN missed 6 measured shifts of Ti, Cr, Fe and Co between gases by 0.45 eV on average, or 18% (HSE06 by 0.30 eV). The scale of Hf is set in a metallic crystal, and carries over to other materials less well. On such scales r²SCAN's binding energies of gases were off from measurements by -0.1 to +0.1 eV for Sn, -1.2 to -0.3 eV for Ti, -1.1 to -0.3 eV for Cr, +0.3 to +0.4 eV for Fe and +0.2 to +0.9 eV for Co (at most 0.3%), and no other element was tested. A distance between such a line and another element's has that error too, and shifts between like compounds should be surer. On the molecules by which we chose the PAW files, r²SCAN's shifts differed on average from those of all-electron PySCF, whose whole core relaxes, by 0.04 eV for Hf (2%; 3 molecules; 0.25 eV in the final-state part alone), 0.03 eV for O (2%; 8 molecules; 0.05 eV in the final-state part alone), 0.05 eV for C (1%; 10 molecules; 0.03 eV in the final-state part alone) and 0.17 eV for Mo (3%; 4 molecules; 0.04 eV in the final-state part alone). In tests on Al, Cu or Ru, a line moved by 0.02 eV on average and 0.07 at most with the holes twice as far apart, at the same coverage (6 holes, in PBEsol); by 0.01 eV on average and 0.02 at most with a finer k-mesh (6 holes, in PBEsol); by 0.04 eV on average and 0.14 at most with a cutoff of 600 eV and exact projectors (6 holes, in r²SCAN). At the top of a tall species the holes' distance moved one by 0.11 eV. No thicker slab of a metal was tested. No shift of a surface species from a free molecule was checked against measurements, and such a one also has the error of the face's vacuum level. The lines are for this coverage, and include the field of the species in the other cells. In three PBEsol tests outside metals, a quarter of the coverage moved a line by 0.14 to 0.37 eV, or 14 to 27% of the species' change to the vacuum level. A line also depends on its structure: bonds 0.02 Å shorter moved one molecule's Hf 4f by 0.22 eV.", "substrate": {"about": "Its own lines are of a hole in a supercell of 64 atoms of the bulk crystal, at the slab's calculated lattice. The scales' crystals have lattices of their own, so even a pure metal's line can differ a little from the one that sets its scale.", "binding_energy_eV": {"Mo 3d5/2": {"r²SCAN": 227.9, "RPBE": 227.9, "PBEsol": 227.9}}, "clean_face's_work_function_eV": {"r²SCAN": 4.63, "RPBE": 4.45, "PBEsol": 4.74}, "work_function_with_the_species_in_r²SCAN_eV": 3.36}, "lines": [{"line": "Hf 4f7/2", "atom": "Hf1", "which_is": "Hf in Hf(OiPr)4, bonded to 4 O, and to Mo of the surface", "atoms_like_it_with_itself": 1, "bond_lengths_ang": {"O": [1.93, 2.08, 2.12, 2.15], "surface Mo": [2.83]}, "height_over_the_clean_face's_outermost_heavy_atom_ang": 2.5, "binding_energy_eV": {"r²SCAN": 15.31, "RPBE": 15.21, "PBEsol": 15.12}, "shifts": [{"from": "free Hf(OiPr)4's Hf bonded to 4 O", "eV": {"r²SCAN": -1.27, "RPBE": -1.26, "PBEsol": -1.04}, "initial-state_part_in_r²SCAN_eV": 1.59, "final-state_part_in_r²SCAN_eV": -2.86}], "in_r²SCAN": {"bader_charge_without_and_with_the_hole_e": [2.15, 1.83], "species'_gain_of_bader_electrons_with_the_hole": 1.16, "correction_for_the_hole's_images_already_included_eV": 0.0}}, {"line": "O 1s", "atom": "O2", "which_is": "O in Hf(OiPr)4, bonded to C and Hf, and to Mo of the surface", "atoms_like_it_with_itself": 3, "bond_lengths_ang": {"C": [1.43], "Hf": [2.12], "surface Mo": [2.19]}, "height_over_the_clean_face's_outermost_heavy_atom_ang": 2.3, "binding_energy_eV": {"r²SCAN": 531.36, "RPBE": 531.33, "PBEsol": 531.49}, "shifts": [{"from": "free Hf(OiPr)4's O bonded to C and Hf", "eV": {"r²SCAN": -0.42, "RPBE": -0.49, "PBEsol": -0.3}, "initial-state_part_in_r²SCAN_eV": 1.93, "final-state_part_in_r²SCAN_eV": -2.35}], "in_r²SCAN": {"bader_charge_without_and_with_the_hole_e": [-1.23, -0.76], "species'_gain_of_bader_electrons_with_the_hole": 0.56, "range_of_the_like_atoms'_initial-state_shifts_from_this_one_eV": [-0.04, 0.28], "correction_for_the_hole's_images_already_included_eV": -0.01}}, {"line": "C 1s", "atom": "C3", "which_is": "C in Hf(OiPr)4, bonded to H, O and 2 C", "atoms_like_it_with_itself": 4, "bond_lengths_ang": {"H": [1.1], "O": [1.44], "C": [1.51, 1.51]}, "height_over_the_clean_face's_outermost_heavy_atom_ang": 3.1, "binding_energy_eV": {"r²SCAN": 286.39, "RPBE": 286.34, "PBEsol": 286.34}, "shifts": [{"from": "free Hf(OiPr)4's C bonded to H, O and 2 C", "eV": {"r²SCAN": -0.75, "RPBE": -0.88, "PBEsol": -0.74}, "initial-state_part_in_r²SCAN_eV": 1.49, "final-state_part_in_r²SCAN_eV": -2.24}], "in_r²SCAN": {"bader_charge_without_and_with_the_hole_e": [0.48, -0.56], "species'_gain_of_bader_electrons_with_the_hole": 0.55, "range_of_the_like_atoms'_initial-state_shifts_from_this_one_eV": [-0.22, 0.12], "correction_for_the_hole's_images_already_included_eV": -0.02}}, {"line": "O 1s", "atom": "O4", "which_is": "O in Hf(OiPr)4, bonded to C and Hf", "atoms_like_it_with_itself": 1, "bond_lengths_ang": {"C": [1.41], "Hf": [1.93]}, "height_over_the_clean_face's_outermost_heavy_atom_ang": 4.1, "doubt": "The hole draws much of an electron from the slab, although it lies over 4 Å above the surface. That state may be weak in a spectrum, whose main line would then lie higher.", "binding_energy_eV": {"r²SCAN": 531.36, "RPBE": 531.33, "PBEsol": 531.46}, "shifts": [{"from": "free Hf(OiPr)4's O bonded to C and Hf", "eV": {"r²SCAN": -0.39, "RPBE": -0.48, "PBEsol": -0.31}, "initial-state_part_in_r²SCAN_eV": 1.44, "final-state_part_in_r²SCAN_eV": -1.83}], "in_r²SCAN": {"bader_charge_without_and_with_the_hole_e": [-1.23, -0.72], "species'_gain_of_bader_electrons_with_the_hole": 0.69, "correction_for_the_hole's_images_already_included_eV": -0.06}}, {"line": "C 1s", "atom": "C5", "which_is": "C in Hf(OiPr)4, bonded to 3 H and C", "atoms_like_it_with_itself": 8, "bond_lengths_ang": {"H": [1.09, 1.09, 1.1], "C": [1.51]}, "height_over_the_clean_face's_outermost_heavy_atom_ang": 3.6, "binding_energy_eV": {"r²SCAN": 284.88, "RPBE": 284.89, "PBEsol": 284.8}, "shifts": [{"from": "free Hf(OiPr)4's C bonded to 3 H and C", "eV": {"r²SCAN": -0.66, "RPBE": -0.79, "PBEsol": -0.65}, "initial-state_part_in_r²SCAN_eV": 1.33, "final-state_part_in_r²SCAN_eV": -1.99}], "in_r²SCAN": {"bader_charge_without_and_with_the_hole_e": [0.05, -1.11], "species'_gain_of_bader_electrons_with_the_hole": 0.46, "range_of_the_like_atoms'_initial-state_shifts_from_this_one_eV": [-0.25, 0.28], "correction_for_the_hole's_images_already_included_eV": -0.04}}, {"line": "Mo 3d5/2", "atom": "Mo6", "which_is": "surface Mo bonded to 10 Mo, and to O of the species", "atoms_like_it_with_itself": 3, "bond_lengths_ang": {"Mo": "2.72 to 3.21", "species O": [2.19]}, "height_over_the_clean_face's_outermost_heavy_atom_ang": 0.1, "binding_energy_eV": {"r²SCAN": 227.91, "RPBE": 227.88, "PBEsol": 227.89}, "shifts": [{"from": "the substrate's own line", "eV": {"r²SCAN": 0.01, "RPBE": -0.02, "PBEsol": -0.01}, "initial-state_part_in_r²SCAN_eV": 0.18, "final-state_part_in_r²SCAN_eV": -0.17}], "in_r²SCAN": {"bader_charge_without_and_with_the_hole_e": [0.26, -0.18], "range_of_the_like_atoms'_initial-state_shifts_from_this_one_eV": [-0.09, 0.09], "correction_for_the_hole's_images_already_included_eV": 0.0}}, {"line": "Mo 3d5/2", "atom": "Mo7", "which_is": "surface Mo bonded to 10 Mo, and to Hf of the species", "atoms_like_it_with_itself": 1, "bond_lengths_ang": {"Mo": "2.62 to 3.28", "species Hf": [2.83]}, "height_over_the_clean_face's_outermost_heavy_atom_ang": -0.1, "binding_energy_eV": {"r²SCAN": 227.41, "RPBE": 227.43, "PBEsol": 227.43}, "shifts": [{"from": "the substrate's own line", "eV": {"r²SCAN": -0.49, "RPBE": -0.47, "PBEsol": -0.47}, "initial-state_part_in_r²SCAN_eV": -0.45, "final-state_part_in_r²SCAN_eV": -0.04}], "in_r²SCAN": {"bader_charge_without_and_with_the_hole_e": [-0.28, -0.74], "correction_for_the_hole's_images_already_included_eV": 0.0}}], "agreement_of_the_functionals": {"shifts_whose_sign_they_agree_on": 6, "shifts_whose_sign_they_disagree_on": 0, "other_shifts_within_0.1_eV_of_zero_in_one_or_more": 1, "their_mean_span": "0.13 eV, or 23% of the shifts' mean size"}, "clean_face's_top_atoms'_binding_energies_in_r²SCAN_eV": ["Mo bonded to 10 Mo, 0.0 Å deep: 227.71", "Mo bonded to 14 Mo, 2.1 Å deep: 228.03"], "structure": {"about": "In Å, with z along the outward normal. The atoms with lines are numbered, and the rest of the species and the slab's nearest atoms follow.", "cell_ang": [[12.963, 0.0, 0.0], [-6.1, 11.862, 0.0], [0.0, 0.0, 24.0]], "atoms": ["Hf1 0.00 0.00 0.00", "O2 1.55 1.44 -0.13", "C3 2.42 -2.09 0.63", "O4 -0.95 0.53 1.59", "C5 3.31 2.52 1.13", "Mo6 1.73 1.40 -2.32", "Mo7 -0.96 0.88 -2.52", "C -1.42 1.24 3.84", "C -2.00 0.85 2.48", "C -2.87 1.95 1.89", "H -2.22 1.37 4.57", "H -0.87 2.18 3.77", "H -0.74 0.46 4.20", "H -2.61 -0.05 2.62", "H -2.29 2.86 1.76", "H -3.71 2.16 2.56", "H -3.26 1.65 0.92", "C 0.89 3.16 1.46", "C 1.94 2.66 0.50", "H -0.07 3.28 0.95", "H 1.18 4.13 1.86", "H 0.76 2.46 2.28", "H 2.02 3.45 -0.30", "H 4.03 2.11 0.40", "H 3.27 1.85 1.99", "H 3.68 3.49 1.45", "C -3.45 -1.93 0.74", "C -2.01 -2.38 0.85", "C -1.90 -3.90 0.80", "O -1.19 -1.78 -0.16", "H -3.53 -0.85 0.60", "H -4.01 -2.21 1.64", "H -3.97 -2.44 -0.09", "H -1.60 -2.03 1.81", "H -0.86 -4.23 0.83", "H -2.44 -4.35 1.64", "H -2.38 -4.28 -0.11", "C 1.67 -3.23 1.27", "C 3.03 -1.12 1.63", "O 1.55 -1.37 -0.25", "H 1.28 -3.90 0.50", "H 0.84 -2.86 1.88", "H 2.34 -3.82 1.91", "H 3.23 -2.50 0.00", "H 3.57 -0.33 1.10", "H 3.73 -1.65 2.29", "H 2.26 -0.66 2.25", "Mo 1.44 -1.35 -2.35", "Mo -1.30 -1.81 -2.28", "Mo 2.15 4.09 -2.44", "Mo -3.98 -2.38 -2.45", "Mo -1.68 -4.56 -2.44", "Mo -2.08 1.95 -4.63", "Mo 0.24 -0.25 -4.59", "Mo -3.59 0.33 -2.45", "Mo -0.56 3.55 -2.46", "Mo -9.27 -3.49 -2.48", "Mo 0.61 2.46 -4.59", "Mo 2.88 0.29 -4.58", "Mo 4.44 1.92 -2.46", "Mo 1.00 -4.04 -2.48", "Mo -2.44 -0.77 -4.60", "Mo -3.20 3.00 -2.47", "Mo 4.09 -0.77 -2.48", "Mo 3.26 2.99 -4.58", "Mo 2.50 6.77 -2.47", "Mo -6.63 -2.94 -2.45"]}, "run_times": ["the ground state of a slab in VASP, in PBEsol and then RPBE and then r²SCAN (133 atoms): 8,117 s on 16 vCPUs (AMD EPYC).", "a core hole of a slab in VASP, in PBEsol and then RPBE and then r²SCAN, 7 runs (133 atoms): 5,307 to 8,981 s each on 16 vCPUs (AMD EPYC, Intel Xeon)."]}